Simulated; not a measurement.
{"formula": "NaCuIn2Te4", "space_group": "I-4", "property": "band gap", "method": {"name": "HSE06, without phonons or spin–orbit coupling, but for the values that name the coupling", "program": "dft", "known_error": "In our tests on 80 compounds of Cu or Ag, HSE06 missed the measured gap by 0.35 eV on average, and was usually too narrow."}, "notes": ["The change that spin–orbit coupling makes to the gap is from HSE06 made self-consistent with it."], "structure": {"cell": {"a": 6.458, "c": 12.81}, "sites": [["Na", "2a", 0, 0, 0], ["Cu", "2c", 0, 0.5, 0.25], ["In", "2b", 0, 0, 0.5], ["In", "2d", 0, 0.5, 0.75], ["Te", "8g", 0.2252, 0.2557, 0.364]], "relaxed_in": "r²SCAN+rVV10", "starting_structure": "a calculated one from the Open Quantum Materials Database"}, "values": {"band_gap_eV": 1.32, "gap_type": "direct", "valence_top_at": "Γ", "conduction_bottom_at": "Γ", "least_direct_gap_eV": 1.32, "band_gap_with_spin_orbit_eV": 1.07, "least_direct_gap_with_spin_orbit_eV": 1.07}, "ground_state": {"method": "r²SCAN+rVV10", "program": "dft", "energy_above_hull_meV_per_atom": 49, "band_gap_eV": 0.76, "band_gap_with_spin_orbit_eV": 0.59, "magnetic_order": "none"}, "run_times": {"this_property": ["HSE06 single point with band energies, 2 runs (8 atoms): 8 s (16 k-points, bands at 1 k-point) and 43 s (75 k-points, bands at 3 k-points) on 16 vCPUs (Intel Xeon).", "HSE06+SOC single point with band energies (8 atoms, 16 k-points, bands at 1 k-point): 83 s on 16 vCPUs (Intel Xeon).", "Together these used 36 vCPU-minutes."]}}